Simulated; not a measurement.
{"formula": "BaBi2O6", "space_group": "P-31m", "property": "Bader charges", "method": {"name": "r²SCAN, with Bader's analysis of the density", "program": "our DFT code", "known_error": "In our tests on over 100 crystals, our DFT code's and VASP's mean charges of an element differed by 0.01 e in the median, and by about 0.3 e at most, in perchlorates, where our DFT code's match a calculation with all the electrons."}, "notes": ["A Bader charge is not an oxidation state: in a salt it's usually smaller, and in an alloy it also counts how the atoms share the space.", "Our own script averages the atoms' charges, and gives any maximum of the density on a bond between two like atoms of a non-metal or metalloid to those atoms.", "The values leave out spin–orbit coupling.", "The remaining notes are on the crystal's structure and ground state.", "The gap in r²SCAN is typically 20 to 30% too narrow, by our tests."], "caution": "The crystal's structure or ground state is in some doubt; see the notes after the results.", "structure": {"cell": {"a": 5.606, "c": 5.781}, "sites": [["Ba", "1a", 0, 0, 0], ["Bi", "2d", "1/3", "2/3", 0.5], ["O", "6k", 0.3804, 0, 0.295]], "relaxed_in": "r²SCAN", "starting_structure": "a calculated one, made by putting other elements into a structure from the Materials Project or the Crystallography Open Database and relaxing it with the learned potential PET-OMat"}, "values": {"mean_charges_e": {"Ba": 1.71, "Bi": 2.58, "O": -1.15}, "mean_basin_volumes_Å3": {"Ba": 26.6, "Bi": 12.9, "O": 17.4}}, "ground_state": {"method": "r²SCAN", "program": "our DFT code", "energy_above_hull_meV_per_atom": 0, "magnetic_order": "none"}, "notes_on_the_results": {"notes": ["The remaining notes are on the crystal's structure and ground state.", "Learned potentials relaxed some other structures of this formula and put them higher, and DFT didn't calculate them, so one may still be lower."]}, "run_times": {"this_property": ["Our DFT code, r²SCAN single point with Bader charges (9 atoms, 7×7×7 k-mesh): 14 s on 4 vCPUs (Intel Xeon)."]}}